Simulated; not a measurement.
{"property": "XPS core-level shifts at a defect", "host": "rhombohedral LaAlO₃", "formula": "LaAlO3", "space_group": "R-3c", "defect": "Ni on a site of Al", "symbol": "Ni_Al(+1)", "charge": 1, "series": ["Core-level shifts of the host's atoms around a guest on a site of Al in rhombohedral LaAlO₃"], "method": "Every value is calculated by DFT, and not measured, in the plane-wave PAW program VASP 6.6.1. The cell has 160 sites, on a lattice from r²SCAN in our DFT code, with one mean-value k-point, a cutoff of 410 eV, a finer grid for the density than usual and the PAW files Al_GW, La, Ni and O. The start is the lowest state of this charge in an earlier search of many sites, shapes and spins, in r²SCAN and HSE06. Its relaxation is in the meta-GGA r²SCAN, as a closed shell. That state's bonds, charges and core levels are used to choose at most three atoms, within 5.5 Å of the defect. On that structure, r²SCAN, the screened hybrid HSE06 and the GGA PBEsol give each one's binding energy as the difference of two total energies (ΔSCF), without and with a whole core hole. Its electron leaves the cell, the valence electrons relax, and the atoms and the other core electrons are held. The hole has no spin, and there is no spin–orbit coupling. Such an energy holds a constant of the PAW file, so only its shift is given, from a reference in the same supercell. Our own code aligns each cell with the perfect one by its far atoms' core levels, and takes out the potential of a charged defect's images, as Kumagai and Oba's point charges (Phys. Rev. B 89, 195205) in the crystal's calculated static permittivity. Bader charges are from critic2, with the smooth valence density summed in the whole density's basins, so they can differ from all-electron ones. The warm-ups start from neutral atoms' density, which in a charged cell draws a harmless warning from VASP's mixer (BRMIX).", "definitions": "A positive shift is to a higher binding energy. It's that between two peaks of one sample, with one Fermi level, in the limit of few defects. A defect that moves the Fermi level also moves all the peaks together, which isn't counted. A charged defect's own potential is counted, with no screening by free carriers or by a nearby defect of the other sign. The initial-state part is from the Kohn–Sham core level in the ground state, and the screening part is the rest, which is negative where the electrons screen the hole better than at the reference. The final state is the one that an SCF with a closed shell reached, and there are no satellites, widths or intensities. Few atoms lie beside a dilute defect, so a shift doesn't show that its peak could be seen. A small v is a vacancy.", "lab_check": "This method missed its lab check, whose mark was a mean miss of 25%. On 36 shifts of a host's atom with one or two known bonds changed, r²SCAN's mean miss was 0.63 eV, or 56% of the measured shifts' mean size (59% in HSE06 and 52% in PBEsol). Of the 34 that were measured at 0.3 eV or more, it gave 33 the right sign and 1 almost no shift, but it gave the smaller shift of Si–H in silicon the wrong sign. All are lines of O, C, Si, Ge or As, so no metal's line was checked, and none was measured at a lone defect in a bulk crystal. They are of the same bond at a surface, at an interface or in a film, where its strain, screening and charge differ. Our shift was too large in 13 of the 14 where our defect was charged (mostly O–H), and too small in 15 of the 22 where it was neutral. On 6 shifts between two forms of a guest, mostly in heavily doped or implanted samples, r²SCAN's mean miss was 2.55 eV (89%), with every sign right. Most of that miss is from two shifts in SiO₂ between forms of opposite charge, which it made about 2.5 times too large.", "known_error": "In our tests in r²SCAN, a cell about twice as large moved 35 shifts at 16 charged defects by a mean 0.02 eV (1.5% of their mean size) and at most 0.08, and 12 shifts at 6 neutral ones by a mean 0.04 eV (6%) and at most 0.15, at a deep defect in silicon. A cutoff of 600 eV with harder PAW files for the light elements moved 20 shifts by a mean 0.01 eV (0.7%). Like atoms' core levels in the perfect cells differ by up to 0.04 eV, and mostly by under 0.01, so a shift of under 0.1 eV means little. Searching 47 defects again, with three times the random moves, found a state that was over 0.1 eV lower at 5 of their 154 stable charges (3%), all in oxides.", "notes": ["Ni's own line isn't given, as this defect is the reference for Ni's other forms in this crystal.", "In our tests on a few gas molecules, the frozen core of this PAW file for Al put two Al 2p shifts a mean 0.15 eV (12%) off all-electron ΔSCF's in PySCF."], "lines": [{"line": "O 1s", "atom": "O4", "which": "the O whose bonds the defect changes most, or one of several such, which is on or near a site of its own, 1.9 Å from the nearest part of the defect", "neighbours_in_r²SCAN": "1 Ni at 1.88 Å, 1 Al at 1.98 Å and 4 La at 2.50 to 2.90 Å", "Bader_charge_in_r²SCAN_e": -1.29, "against": "the line of O in the perfect crystal", "note": "With the hole the far atoms feel only part of the charge that they do of a hole in the perfect crystal (70% in r²SCAN and 68% in PBEsol). So some charge may have fallen towards that hole, or another final state may lie close by, and this shift is less sure.", "shift_eV": {"r²SCAN": 0.18, "HSE06": 0.28, "PBEsol": 0.15}, "agreement_between_methods": "The three methods agree on the sign. They span 0.13 eV, or 64% of their mean size.", "parts_in_r²SCAN_eV": {"initial_state": 0.88, "screening": -0.7}, "alignment_and_images_included_in_r²SCAN_eV": 0.12, "reference_sites_in_r²SCAN": [{"neighbours": "2 Al at 1.90 Å and 4 La at 2.52 to 2.85 Å", "Bader_charge_e": -1.56}]}, {"line": "Al 2p", "atom": "Al16", "which": "of the Al at and around the defect, the one with the largest initial-state shift, which is on or near a site of its own, 3.8 Å from the nearest part of the defect", "neighbours_in_r²SCAN": "6 O at 1.87 to 1.98 Å", "Bader_charge_in_r²SCAN_e": 2.52, "against": "the line of Al in the perfect crystal", "shift_eV": {"r²SCAN": 0.17, "HSE06": 0.19, "PBEsol": 0.17}, "agreement_between_methods": "The three methods agree on the sign. They span 0.02 eV, or 11% of their mean size.", "parts_in_r²SCAN_eV": {"initial_state": 0.23, "screening": -0.06}, "alignment_and_images_included_in_r²SCAN_eV": 0.11, "reference_sites_in_r²SCAN": [{"neighbours": "6 O at 1.90 Å", "Bader_charge_e": 2.52}]}], "structure_in_r²SCAN": {"shape": "One Ni lies on a 6-fold site of Al, with 6 O at 1.88 Å.", "largest_force_eV_per_Å": 0.02, "triplet_above_the_closed_shell_at_this_structure_and_k_point_eV": 1.31, "nearest_and_most_shifted_atoms": {"columns": "atom, x, y and z (Å from the defect's middle), Bader charge (e), and initial-state shift (eV; Al 2p, La 3d and O 1s) from its own site in the perfect crystal, or for one of the defect's own atoms from its reference", "rows": ["Ni1 0.000 0.000 0.000 +1.46 –", "O2 0.198 1.527 1.077 -1.29 +0.88", "O3 -0.198 -1.527 -1.077 -1.29 +0.88", "O4 -1.430 -0.585 1.071 -1.29 +0.88", "O5 -1.212 0.937 -1.089 -1.29 +0.88", "O6 1.212 -0.937 1.089 -1.29 +0.88", "O7 1.430 0.585 -1.070 -1.29 +0.88", "La8 0.000 0.000 3.277 +2.16 +0.11", "La9 0.000 0.000 -3.277 +2.16 +0.11", "La10 -2.702 -1.552 -1.093 +2.16 +0.08", "La11 2.702 1.552 1.093 +2.16 +0.08", "La12 0.008 3.117 -1.093 +2.16 +0.08", "La13 -0.008 -3.117 1.093 +2.16 +0.08", "La14 -2.696 1.566 1.093 +2.16 +0.08", "La15 2.696 -1.566 -1.093 +2.16 +0.08", "Al16 2.710 1.573 -2.208 +2.52 +0.23", "Al17 -2.710 -1.573 2.208 +2.52 +0.23"]}, "primitive_cell_Å": ["-2.6844 1.5498 4.3704", "-2.6844 -1.5498 -4.3704", "0.0000 -3.0997 4.3704"], "supercell_matrix": [[-1, 1, -1], [-1, 1, 3], [3, 1, -1]], "nearest_image_Å": 13.1}, "run_times": ["r²SCAN relaxation in VASP, with core levels and a triplet's single point (160 atoms): 12,899 s on 16 vCPUs (Intel Xeon).", "r²SCAN relaxation of the perfect cell in VASP, with core levels (160 atoms): 553 s on 16 vCPUs (AMD EPYC).", "r²SCAN single point in VASP, and its Bader charges in critic2, 2 runs (160 atoms): 594 to 1,286 s each on 16 vCPUs (Intel Xeon).", "r²SCAN single points without a core hole and with each, in VASP, from a semilocal warm-up, 3 runs (160 atoms): 522 to 2,980 s each on 16 vCPUs (AMD EPYC).", "HSE06 single point without a core hole, in VASP, from a semilocal warm-up, 2 runs (160 atoms): 2,710 to 2,742 s each on 16 vCPUs (AMD EPYC).", "HSE06 single point with a core hole, in VASP, from a semilocal warm-up, 4 runs (160 atoms): 1,713 to 16,262 s each on 16 vCPUs (AMD EPYC, Intel Xeon).", "PBEsol single points without a core hole and with each, in VASP, from a semilocal warm-up, 3 runs (160 atoms): 415 to 738 s each on 16 vCPUs (AMD EPYC).", "PBEsol single point without a core hole, in VASP, from a semilocal warm-up (160 atoms): 261 s on 16 vCPUs (AMD EPYC)."]}